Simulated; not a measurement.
{"formula": "Mg8RuGa2", "space_group": "C2/m", "property": "Mössbauer parameters", "of": {"nucleus": "99Ru"}, "method": {"name": "r²SCAN", "program": "dft", "known_error": "In our tests its isomer shifts missed 11 measured ones by 0.06 mm/s on average, of a range of 1.9."}, "notes": ["The parameters are for atoms at rest. Velocities are for the γ ray of 89.4 keV. The coupling is eQVzz, for the excited level's tabulated quadrupole moment Q of +231 mb (Stone, IAEA, INDC(NDS)-0833, 2021).", "The isomer shift is against Ru metal, from the density at the nucleus by a straight line that is fitted to the measured shifts of 11 sites. Four of those are complex ions, which we calculated in salts of our own choice. We haven't compared this nucleus's calculated couplings with measured ones."], "caution": "Some of these results are doubtful; see the notes after them.", "values": {"sites": {"Ru": {"isomer_shift_mm_per_s": -0.41, "quadrupole_coupling_mm_per_s": -0.26, "Vzz_1e21_V_per_m2": -3.37, "asymmetry": 0.77, "Vzz_axis": "at 45° to its shortest bond (to Mg)"}}}, "structure": {"cell": {"a": 15.221, "b": 4.522, "c": 6.805, "beta": 114.22}, "sites": [["Mg", "4i", 0.1059, 0, 0.4277], ["Mg", "4i", 0.1595, 0, 0.9184], ["Mg", "4i", 0.3243, 0, 0.7625], ["Mg", "4i", 0.479, 0, 0.2124], ["Ru", "2a", 0, 0, 0], ["Ga", "4i", 0.3129, 0, 0.3249]], "relaxed_in": "r²SCAN", "starting_structure": "a calculated one from the Alexandria database"}, "ground_state": {"method": "r²SCAN", "program": "dft", "energy_above_hull_meV_per_atom": 58, "magnetic_order": "none"}, "notes_on_the_results": {"notes": ["At Ru, a coarser mesh of k-points changes the quadrupole coupling by 0.02 mm/s.", "By Löwdin's projections, Ru's d orbitals hold 8.33 electrons, and dxy + dx²−y² − (dxz + dyz)/2 − dz² is −0.01, with z along the axis of Vzz. These counts move charge from anions to cations, so they compare only between sites with like neighbours, and to about 0.03 electron. A positive imbalance makes Vzz more positive, but uneven p orbitals, which aren't counted, often outweigh it."]}, "run_times": {"this_property": ["r²SCAN single point with electric field gradients, 2 runs (11 atoms): 12 s (432 k-points) and 21 s (960 k-points) on 16 vCPUs (AMD EPYC).", "r²SCAN single point (11 atoms, 432 k-points): 16 s on 16 vCPUs (Intel Xeon).", "Together these used 13 vCPU-minutes."]}}